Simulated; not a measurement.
{"series": "The ions of TaCl₂₋ₙ(OMe)ₙ, in the gas", "what_changes": "the number of Cl ligands that OMe replaces, n", "about": "These values are gathered from the members' own records, and the series may have further members that aren't given here. A pair of members is compared in the methods that have both. The methods disagree on it if two put it in opposite orders, each by more than any stated margin, and it's otherwise too close to tell if one is within that margin. Signs are counted likewise. A percentage is null where the mean size is within the margin. Agreement between methods doesn't show that they're right.", "quantities": [{"quantity": "the vertical ionisation energy, in eV", "methods_and_checks": ["Single points in PySCF, in a triple-zeta basis with diffuse functions (quadruple zeta for CCSD(T)), on ωB97X-D3(BJ) structures, with a shared spin–orbit shift and, unless the value is vertical, zero-point energy. A member may never have been made. The check that follows covers only the members that are marked as within it. On 24 measured vertical ionisation energies of transition metals' compounds (d⁰ and d¹⁰ halides and oxides, metallocenes and two carbonyls), ωB97M-V is off by a mean of 0.22 eV (2.3%), which passes the limit of 5% that was set beforehand, as do its trends."], "members": [{"member": "TaCl2", "note": "The methods disagree on the spin of TaCl2: the doublet is lower in ωB97M-V, by up to 0.03 eV. The relaxed TaCl2 is taken as the quartet in every method.", "ωB97M-V": 8.09, "PBE0-D3(BJ)": 8.14, "r²SCAN-D4": 8.08, "B2GP-PLYP-D3(BJ)": 8.01, "CCSD(T)": 8.09}, {"member": "TaCl(OMe)", "note": "The methods disagree on the spin of TaCl(OMe): the quartet is lower in PBE0-D3(BJ) and r²SCAN-D4, by up to 0.14 eV. The relaxed TaCl(OMe) is taken as the doublet in every method. In ωB97M-V, TaCl(OMe) is a mixture of spins (⟨S²⟩ is 0.96, against 0.75 for a pure doublet), and no energy is corrected for that.", "ωB97M-V": 7.57, "PBE0-D3(BJ)": 7.32, "r²SCAN-D4": 7.34, "B2GP-PLYP-D3(BJ)": 7.31, "CCSD(T)": 7.43}, {"member": "Ta(OMe)2", "note": "The methods disagree on the spin of Ta(OMe)2: the quartet is lower in PBE0-D3(BJ), by up to 0.07 eV. The relaxed Ta(OMe)2 is taken as the doublet in every method.", "ωB97M-V": 6.95, "PBE0-D3(BJ)": 6.6, "r²SCAN-D4": 6.66, "B2GP-PLYP-D3(BJ)": 6.73, "CCSD(T)": 6.82}], "agreement": {"margin": 0.05, "all methods": {"on_each_member's_sign": {"agree": 3, "disagree": 0}, "on_each_pair's_order": {"agree": 3, "disagree": 0}}, "PBE0-D3(BJ) against ωB97M-V": {"on_each_member's_sign": {"agree": 3, "disagree": 0}, "on_each_pair's_order": {"agree": 3, "disagree": 0}, "mean_difference": -0.183, "mean_absolute_difference_as_percent_of_the_mean_size": 2.9, "mean_absolute_difference_in_changes_between_members_as_percent_of_their_mean_size": 35.1}, "r²SCAN-D4 against ωB97M-V": {"on_each_member's_sign": {"agree": 3, "disagree": 0}, "on_each_pair's_order": {"agree": 3, "disagree": 0}, "mean_difference": -0.177, "mean_absolute_difference_as_percent_of_the_mean_size": 2.3, "mean_absolute_difference_in_changes_between_members_as_percent_of_their_mean_size": 24.6}, "B2GP-PLYP-D3(BJ) against ωB97M-V": {"on_each_member's_sign": {"agree": 3, "disagree": 0}, "on_each_pair's_order": {"agree": 3, "disagree": 0}, "mean_difference": -0.187, "mean_absolute_difference_as_percent_of_the_mean_size": 2.5, "mean_absolute_difference_in_changes_between_members_as_percent_of_their_mean_size": 15.8}, "CCSD(T) against ωB97M-V": {"on_each_member's_sign": {"agree": 3, "disagree": 0}, "on_each_pair's_order": {"agree": 3, "disagree": 0}, "mean_difference": -0.09, "mean_absolute_difference_as_percent_of_the_mean_size": 1.2, "mean_absolute_difference_in_changes_between_members_as_percent_of_their_mean_size": 12.3}}}, {"quantity": "the adiabatic ionisation energy, in eV", "methods_and_checks": ["Single points in PySCF, in a triple-zeta basis with diffuse functions (quadruple zeta for CCSD(T)), on ωB97X-D3(BJ) structures, with a shared spin–orbit shift and, unless the value is vertical, zero-point energy. A member may never have been made. Each ion has the lowest form that any start reached. Other isomers weren't searched for, and may lie lower. The check that follows covers only the members that are marked as within it. On 23 measured adiabatic ionisation energies of transition metals' compounds (small oxides, carbonyls, Cp compounds and three monofluorides), ωB97M-V is off by a mean of 0.22 eV (2.9%), which passes the limit of 5% that was set beforehand, as do its trends."], "members": [{"member": "TaCl2", "note": "The methods disagree on the spin of TaCl2: the doublet is lower in ωB97M-V, by up to 0.03 eV. The relaxed TaCl2 is taken as the quartet in every method.", "ωB97M-V": 7.72, "PBE0-D3(BJ)": 7.76, "r²SCAN-D4": 7.7, "B2GP-PLYP-D3(BJ)": 7.7, "CCSD(T)": 7.82}, {"member": "TaCl(OMe)", "note": "The methods disagree on the spin of TaCl(OMe): the quartet is lower in PBE0-D3(BJ) and r²SCAN-D4, by up to 0.14 eV. The relaxed TaCl(OMe) is taken as the doublet in every method. In ωB97M-V, TaCl(OMe) is a mixture of spins (⟨S²⟩ is 0.96, against 0.75 for a pure doublet), and no energy is corrected for that.", "ωB97M-V": 7.31, "PBE0-D3(BJ)": 7.07, "r²SCAN-D4": 7.09, "B2GP-PLYP-D3(BJ)": 7.12, "CCSD(T)": 7.27}, {"member": "Ta(OMe)2", "note": "The methods disagree on the spin of Ta(OMe)2: the quartet is lower in PBE0-D3(BJ), by up to 0.07 eV. The relaxed Ta(OMe)2 is taken as the doublet in every method. The methods disagree on the spin of Ta(OMe)2⁺: the singlet is lower in ωB97M-V, by up to 0.07 eV. The relaxed Ta(OMe)2⁺ is taken as the triplet in every method.", "ωB97M-V": 6.71, "PBE0-D3(BJ)": 6.39, "r²SCAN-D4": 6.44, "B2GP-PLYP-D3(BJ)": 6.56, "CCSD(T)": 6.67}], "agreement": {"margin": 0.05, "all methods": {"on_each_member's_sign": {"agree": 3, "disagree": 0}, "on_each_pair's_order": {"agree": 3, "disagree": 0}}, "PBE0-D3(BJ) against ωB97M-V": {"on_each_member's_sign": {"agree": 3, "disagree": 0}, "on_each_pair's_order": {"agree": 3, "disagree": 0}, "mean_difference": -0.173, "mean_absolute_difference_as_percent_of_the_mean_size": 2.8, "mean_absolute_difference_in_changes_between_members_as_percent_of_their_mean_size": 35.6}, "r²SCAN-D4 against ωB97M-V": {"on_each_member's_sign": {"agree": 3, "disagree": 0}, "on_each_pair's_order": {"agree": 3, "disagree": 0}, "mean_difference": -0.17, "mean_absolute_difference_as_percent_of_the_mean_size": 2.3, "mean_absolute_difference_in_changes_between_members_as_percent_of_their_mean_size": 24.8}, "B2GP-PLYP-D3(BJ) against ωB97M-V": {"on_each_member's_sign": {"agree": 3, "disagree": 0}, "on_each_pair's_order": {"agree": 3, "disagree": 0}, "mean_difference": -0.12, "mean_absolute_difference_as_percent_of_the_mean_size": 1.7, "mean_absolute_difference_in_changes_between_members_as_percent_of_their_mean_size": 16.8}, "CCSD(T) against ωB97M-V": {"on_each_member's_sign": {"agree": 3, "disagree": 0}, "on_each_pair's_order": {"agree": 3, "disagree": 0}, "mean_difference": 0.00667, "mean_absolute_difference_as_percent_of_the_mean_size": 0.8, "mean_absolute_difference_in_changes_between_members_as_percent_of_their_mean_size": 13.9}}}, {"quantity": "the adiabatic electron affinity, in eV", "methods_and_checks": ["Single points in PySCF, in a triple-zeta basis with diffuse functions (quadruple zeta for CCSD(T)), on ωB97X-D3(BJ) structures, with a shared spin–orbit shift and, unless the value is vertical, zero-point energy. A member may never have been made. Each ion has the lowest form that any start reached. Other isomers weren't searched for, and may lie lower. The check that follows covers only the members that are marked as within it. On 36 measured adiabatic electron affinities of transition metals' compounds (mostly oxides and carbonyls, with only two halides), ωB97M-V is off by a mean of 0.20 eV (9.8%), which passes the limit of 12% that was set beforehand, as do its trends."], "members": [{"member": "TaCl2", "note": "The methods disagree on the spin of TaCl2: the doublet is lower in ωB97M-V, by up to 0.03 eV. The relaxed TaCl2 is taken as the quartet in every method. The methods disagree on the spin of TaCl2⁻: the singlet is lower in r²SCAN-D4, by up to 0.10 eV. The relaxed TaCl2⁻ is taken as the triplet in every method.", "ωB97M-V": 1.7, "PBE0-D3(BJ)": 1.34, "r²SCAN-D4": 1.2, "B2GP-PLYP-D3(BJ)": 1.56, "CCSD(T)": 1.62}, {"member": "TaCl(OMe)", "note": "The methods disagree on the spin of TaCl(OMe): the quartet is lower in PBE0-D3(BJ) and r²SCAN-D4, by up to 0.14 eV. The relaxed TaCl(OMe) is taken as the doublet in every method. The methods disagree on the spin of TaCl(OMe)⁻: the singlet is lower in r²SCAN-D4, by up to 0.09 eV. The relaxed TaCl(OMe)⁻ is taken as the triplet in every method. Its own record has more doubts.", "ωB97M-V": 0.84, "PBE0-D3(BJ)": 0.83, "r²SCAN-D4": 0.62, "B2GP-PLYP-D3(BJ)": 0.85, "CCSD(T)": 0.92}, {"member": "Ta(OMe)2", "note": "The methods disagree on the spin of Ta(OMe)2: the quartet is lower in PBE0-D3(BJ), by up to 0.07 eV. The relaxed Ta(OMe)2 is taken as the doublet in every method. The methods disagree on the spin of Ta(OMe)2⁻: the singlet is lower in r²SCAN-D4, by up to 0.06 eV. The relaxed Ta(OMe)2⁻ is taken as the triplet in every method. Its own record has more doubts.", "ωB97M-V": 0.29, "PBE0-D3(BJ)": 0.42, "r²SCAN-D4": 0.21, "B2GP-PLYP-D3(BJ)": 0.22, "CCSD(T)": 0.36}], "agreement": {"margin": 0.05, "all methods": {"on_each_member's_sign": {"agree": 3, "disagree": 0}, "on_each_pair's_order": {"agree": 3, "disagree": 0}}, "PBE0-D3(BJ) against ωB97M-V": {"on_each_member's_sign": {"agree": 3, "disagree": 0}, "on_each_pair's_order": {"agree": 3, "disagree": 0}, "mean_difference": -0.08, "mean_absolute_difference_as_percent_of_the_mean_size": 17.7, "mean_absolute_difference_in_changes_between_members_as_percent_of_their_mean_size": 34.8}, "r²SCAN-D4 against ωB97M-V": {"on_each_member's_sign": {"agree": 3, "disagree": 0}, "on_each_pair's_order": {"agree": 3, "disagree": 0}, "mean_difference": -0.267, "mean_absolute_difference_as_percent_of_the_mean_size": 28.3, "mean_absolute_difference_in_changes_between_members_as_percent_of_their_mean_size": 29.8}, "B2GP-PLYP-D3(BJ) against ωB97M-V": {"on_each_member's_sign": {"agree": 3, "disagree": 0}, "on_each_pair's_order": {"agree": 3, "disagree": 0}, "mean_difference": -0.0667, "mean_absolute_difference_as_percent_of_the_mean_size": 7.8, "mean_absolute_difference_in_changes_between_members_as_percent_of_their_mean_size": 10.6}, "CCSD(T) against ωB97M-V": {"on_each_member's_sign": {"agree": 3, "disagree": 0}, "on_each_pair's_order": {"agree": 3, "disagree": 0}, "mean_difference": 0.0233, "mean_absolute_difference_as_percent_of_the_mean_size": 8.1, "mean_absolute_difference_in_changes_between_members_as_percent_of_their_mean_size": 11.3}}}, {"quantity": "the peak of the total cross section for ionisation by electrons, in Å²", "methods_and_checks": ["The binary-encounter-Bethe (BEB) model, on PySCF's Hartree–Fock orbitals with its threshold moved to DFT's ionisation energy, or on G₀W₀'s levels from ωB97X-D3(BJ). Both have core potentials beyond Ne. On 1 measured peak cross section of a transition metal's compound, BEB on Hartree–Fock's levels is off by 0.30 Å² (2.0%), but that is too few to judge."], "members": [{"member": "TaCl2", "note": "The methods disagree on the spin of TaCl2: the doublet is lower in ωB97M-V, by up to 0.03 eV. The relaxed TaCl2 is taken as the quartet in every method.", "BEB on Hartree–Fock's levels": 11.5, "BEB on G₀W₀'s levels": 12.5}, {"member": "TaCl(OMe)", "note": "The methods disagree on the spin of TaCl(OMe): the quartet is lower in PBE0-D3(BJ) and r²SCAN-D4, by up to 0.14 eV. The relaxed TaCl(OMe) is taken as the doublet in every method. In ωB97M-V, TaCl(OMe) is a mixture of spins (⟨S²⟩ is 0.96, against 0.75 for a pure doublet), and no energy is corrected for that.", "BEB on Hartree–Fock's levels": 12.4, "BEB on G₀W₀'s levels": 14.2}, {"member": "Ta(OMe)2", "note": "The methods disagree on the spin of Ta(OMe)2: the quartet is lower in PBE0-D3(BJ), by up to 0.07 eV. The relaxed Ta(OMe)2 is taken as the doublet in every method.", "BEB on Hartree–Fock's levels": 13.8, "BEB on G₀W₀'s levels": 16.2}], "agreement": {"BEB on G₀W₀'s levels against BEB on Hartree–Fock's levels": {"on_each_member's_sign": {"agree": 3, "disagree": 0}, "on_each_pair's_order": {"agree": 3, "disagree": 0}, "mean_difference": 1.73, "mean_absolute_difference_as_percent_of_the_mean_size": 13.8, "mean_absolute_difference_in_changes_between_members_as_percent_of_their_mean_size": 60.9}}}, {"quantity": "the mean static electronic polarisability, in Å³", "methods_and_checks": ["ωB97M-V without its VV10 term, in PySCF, with all electrons in x2c-TZVPPall and diffuse functions. The polarisability is the electronic part alone, from the dipole in small static fields. The check that follows covers only the members that are marked as within it. On 16 measured polarisabilities (of hydrides, halides, three metallocenes and OsO4), ωB97M-V is off by a mean of 0.31 Å³ (3.6%), which passes the limit of 6% that was set beforehand, as do its trends."], "members": [{"member": "TaCl2", "note": "The methods disagree on the spin of TaCl2: the doublet is lower in ωB97M-V, by up to 0.03 eV. The relaxed TaCl2 is taken as the quartet in every method.", "ωB97M-V": 11.2}, {"member": "TaCl(OMe)", "note": "The methods disagree on the spin of TaCl(OMe): the quartet is lower in PBE0-D3(BJ) and r²SCAN-D4, by up to 0.14 eV. The relaxed TaCl(OMe) is taken as the doublet in every method. In ωB97M-V, TaCl(OMe) is a mixture of spins (⟨S²⟩ is 0.96, against 0.75 for a pure doublet), and no energy is corrected for that.", "ωB97M-V": 13.1}, {"member": "Ta(OMe)2", "note": "The methods disagree on the spin of Ta(OMe)2: the quartet is lower in PBE0-D3(BJ), by up to 0.07 eV. The relaxed Ta(OMe)2 is taken as the doublet in every method.", "ωB97M-V": 14.9}]}]}